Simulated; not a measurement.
{"formula": "C24H20Mn3N10O10", "space_group": "P-1", "property": "refractive index and optical absorption", "method": {"name": "r²SCAN+rVV10 by independent particles, moved to HSE06's gap, without excitons, local fields, phonons or spin–orbit coupling", "program": "dft", "known_error": "We have no test on magnets, and in our tests on 54 other crystals with direct gaps over 1.2 eV, it missed the refractive index measured below the gap by 3% on average."}, "notes": ["In a magnet one shift for all transitions is crude, and those within an ion's own shell, which colour many such crystals, are missing.", "The onsets share the error of HSE06's gap. In our tests on eight chalcogenides of divalent manganese, HSE06 missed the measured gap by 0.3 eV on average, and was about 1 eV too narrow in the one oxide.", "Coordinates of k are in the reciprocal axes of the conventional cell.", "The remaining notes are on the crystal's structure and ground state.", "r²SCAN makes azides too stable beside N₂. So an azide can seem stable though the real one would release energy by giving off N₂.", "Without a U, the gap in r²SCAN+rVV10 of a compound with moments on an open d shell can be several times too narrow.", "r²SCAN+rVV10 can choose the wrong magnetic order, or give one to a crystal that really has none."], "caution": "The crystal's structure or ground state is in some doubt; see the notes after the results.", "values": {"refractive_index_at_long_wavelengths": 1.79, "electronic_permittivity": 3.2, "refractive_index_at_589_nm": 1.84, "refractive_index_at_589_nm_by_polarisation": {"at 24° from a": 1.59, "at 34° from b": 1.84, "at 59° from c": 2.06}, "birefringence_at_long_wavelengths": 0.42, "birefringence_at_589_nm": 0.466, "abbe_number": 16, "onset_of_direct_absorption_at_1_per_μm_eV": 3.01, "onset_above_band_gap_eV": 0.08, "onset_of_direct_absorption_at_10_per_μm_eV": 4.88, "direct_absorption_at_589_nm_per_μm": 0, "efficiency_of_an_ideal_solar_cell_0.5_μm_thick_by_direct_absorption_percent": 4.3}, "structure": {"cell": {"a": 6.427, "b": 10.026, "c": 11.469, "alpha": 72.08, "beta": 75.03, "gamma": 86.02}, "sites": [["Mn", "1a", 0, 0, 0], ["Mn", "2i", 0.2694, 0.1637, 0.1801], ["C", "2i", 0.0095, 0.4918, 0.6664], ["C", "2i", 0.0179, 0.3827, 0.305], ["C", "2i", 0.0814, 0.6293, 0.2416], ["C", "2i", 0.1455, 0.0212, 0.7032], ["C", "2i", 0.194, 0.6209, 0.123], ["C", "2i", 0.2122, 0.4906, 0.1021], ["C", "2i", 0.2771, 0.084, 0.467], ["C", "2i", 0.2709, 0.1138, 0.5786], ["C", "2i", 0.3037, 0.7465, 0.0222], ["C", "2i", 0.3786, 0.2337, 0.5706], ["C", "2i", 0.4858, 0.2793, 0.346], ["C", "2i", 0.4873, 0.3172, 0.4522], ["O", "2i", 0.0289, 0.9272, 0.7008], ["O", "2i", 0.1643, 0.0463, 0.8017], ["O", "2i", 0.2639, 0.8655, 0.0403], ["O", "2i", 0.3945, 0.952, 0.2088], ["O", "2i", 0.434, 0.7274, 0.9265], ["N", "2i", 0.1286, 0.3732, 0.1915], ["N", "2i", 0.1844, 0.1756, 0.0046], ["N", "2i", 0.2763, 0.2641, 0.9111], ["N", "2i", 0.3665, 0.35, 0.8228], ["N", "2i", 0.3806, 0.165, 0.3528], ["H", "2i", 0.0479, 0.7151, 0.6257], ["H", "2i", 0.0669, 0.7297, 0.2599], ["H", "2i", 0.1005, 0.4891, 0.5734], ["H", "2i", 0.1944, -0.0077, 0.4693], ["H", "2i", 0.3012, 0.4804, 0.0112], ["H", "2i", 0.3648, 0.9129, 0.146], ["H", "2i", 0.3755, 0.2609, 0.6555], ["H", "2i", 0.429, 0.5878, 0.5594], ["H", "2i", 0.4329, 0.6574, 0.7482], ["H", "2i", 0.449, 0.0486, 0.804]], "relaxed_in": "r²SCAN+rVV10", "starting_structure": "a measured one from the Crystallography Open Database"}, "ground_state": {"method": "r²SCAN+rVV10", "program": "dft", "energy_above_hull_meV_per_atom": 233, "magnetic_order": "ferrimagnetic", "kind_of_order_is_decided_in_this_method": false}, "notes_on_the_results": {"notes": ["Every transition is moved up by 1.39 eV, which makes the least direct gap 2.97 eV, as in HSE06. The band gap in HSE06 is 2.93 eV, and without a phonon or the flip of a spin nothing is absorbed between the two.", "The transition across r²SCAN+rVV10's least direct gap, at the zone-boundary point k = (0.5, 0, 0.5), is forbidden or nearly so: its Kane energy 2|p|²/m is under 0.01 eV. The first transition at that point whose mean Kane energy is 1 eV or more lies 2.41 eV higher.", "Some polarisation reaches 1 per μm at 2.98 eV, and at 3.10 eV all of them do, a spread of 0.11 eV. The first polarisation lies at 56° from c and the last at 32° from b, 85° apart.", "Up to 10 eV, the mean ε₂, smoothed by 0.1 eV, has peaks of 0.73 at 3.4 eV, 4.0 at 6.1 eV, 4.3 at 7.0 eV and 1.5 at 9.3 eV.", "Sunlight (AM1.5G) offers 2.3 mA/cm² above the band gap of 2.93 eV, of which a film 500 nm thick on a mirror, with no reflection at its front, absorbs 1.8. With only the radiative loss of a perfect absorber with that gap, a film's efficiency would be 4.3%.", "The remaining notes are on the crystal's structure and ground state.", "Its volume ends 8% smaller than in the measured structure from which it began.", "The magnetic order is undecided, since the lowest states are too close to rank with confidence."]}, "run_times": {"this_property": ["HSE06 single point with band energies (67 atoms, 12 k-points, bands at 8 k-points, spin-polarised): 60 s on 32 vCPUs (AMD EPYC).", "r²SCAN+rVV10 single point with independent-particle optics (67 atoms, 72 k-points, 316 bands, k·p interpolation between the k-points, spin-polarised): 4.5 min on 16 vCPUs (AMD EPYC).", "r²SCAN+rVV10 single point with independent-particle optics (67 atoms, 72 k-points, 1 k-point for the optics, 102 empty bands, spin-polarised): 3.8 min on 16 vCPUs (AMD EPYC).", "Together these used 2.7 vCPU-hours."]}}